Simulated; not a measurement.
{"formula": "Zr2SnC", "space_group": "P6_3/mmc", "property": "the elastic constants, and the bulk, shear and Young's moduli", "method": {"name": "small strains, starting from the crystal as relaxed in vdW-DF-cx", "program": "VASP 6.6.1", "run_in": "vdW-DF-cx", "as_run": ["VASP strained the relaxed crystal, in vdW-DF-cx."], "in_general": "The cell is strained slightly along each independent direction, its atoms are relaxed, and the elastic constants are read from the stresses, in the ground state's own method and magnetic order. The moduli are Hill's means for a dense polycrystal at 0 K. They say how a perfect crystal gives at first, and nothing of when it yields or breaks. Our DFT code, VASP or ABINIT gives the forces and stresses, and our own scripts fit the constants to them. Outside our DFT code they also relax the atoms, and they correct VASP's stress for its cutoff."}, "notes": ["VASP strained the relaxed crystal, in vdW-DF-cx."], "values": {"bulk_modulus_in_GPa": 141, "shear_modulus_in_GPa": 87, "Young's_modulus_in_GPa": 217}, "structure": {"cell": {"a": 3.351, "c": 14.542}, "sites": [["Zr", "4f", "1/3", "2/3", 0.5857], ["Sn", "2c", "1/3", "2/3", 0.25], ["C", "2a", 0, 0, 0]], "relaxed_in": "vdW-DF-cx", "starting_structure": "a calculated one from the Materials Project"}, "notes_on_the_results": {"notes": ["Elastic constants in GPa (atoms relaxed under strains of about 2%, x along a and y in the plane of a and b): C₁₁ = 241, C₁₂ = 70.1, C₁₃ = 99.2, C₃₃ = 250, C₄₄ = 100.", "A polycrystal, by Hill's mean: bulk modulus 141 GPa, shear modulus 87.1 GPa, Young's modulus 217 GPa, Poisson's ratio 0.24."]}, "run_times": {"this_calculation": ["The learned potential PET-OMat, finite-difference Hessian to precondition DFT's relaxation, 4 runs (8 atoms): 9 to 10 s each on 4 vCPUs (AMD EPYC), summing to 38 s.", "VASP, vdW-DF-cx relaxation in a fixed cell for the elastic constants, 4 runs (8 atoms, 2,000 k-points, 3 steps): 7.0 to 69 min each on 16 vCPUs, summing to 1.9 h.", "Together these used 30 vCPU-hours."]}}